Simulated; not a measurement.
{"formula": "Sr2YAlTe5", "space_group": "Cmc2_1", "property": "point defect", "of": {"defect": "Al on Y's site"}, "method": {"name": "r²SCAN+rVV10 supercell at one k-point, searched from several starting structures in PBEsol, corrected for its size, and set against HSE06's band edges", "program": "VASP 6.6.1, with our DFT code for the band edges and the permittivity, and pydefect 0.10.1 for the correction", "known_error": "This sort of defect wasn't checked systematically, but donors' levels deeper than 0.1 eV were 0.4 eV from measured ones on average, and anion vacancies' 0.6 eV, and localised holes were up to 0.8 eV too deep; formation energies were 0.5 eV off for Schottky and Frenkel pairs, nearly all in halides, and a like calculation of neutral oxygen vacancies was 0.8 eV off."}, "notes": ["Charges from +2 to −2 were calculated, in a supercell of 54 atoms whose images lie 11.9 Å apart. There, at one mean-value k-point, away from Γ, VASP relaxed 19 defect structures with PBEsol, and then, with r²SCAN+rVV10, the best at each charge that the defect held. A relaxation stops, often at its first step in the second functional, once it is predicted to gain under 4 meV more in the first or 8 meV in the second, and that gain is counted. One that runs out of steps may have up to 50 meV left. The size correction (after Kumagai and Oba) uses a static permittivity of 13.4 to 14.5 by axis.", "The remaining notes are on the crystal's structure and ground state.", "The gap in r²SCAN+rVV10 is typically 20 to 30% too narrow, by our tests.", "With spin–orbit coupling a gap in r²SCAN+rVV10 is usually too narrow, so it needn't be nearer the real one than the gap without."], "caution": "Some of these results are doubtful; see the notes after them.", "values": {"host_band_gap_eV": 1.76, "stable_charges": [1, 0, -1], "transition_levels": [{"charges": "+1/0", "above_valence_band_eV": 0.01, "below_conduction_band_eV": 1.75}, {"charges": "0/-1", "above_valence_band_eV": 1.58, "below_conduction_band_eV": 0.18}], "formation_energy_with_fermi_level_at_valence_band_top_eV": {"+2": 1.02, "+1": 0.79, "0": 0.81, "-1": 2.39, "-2": 4.34}, "formation_energy_with_fermi_level_in_mid_gap_eV": 0.81, "growth_for_these_energies": {"favours_the_defect": "most", "chemical_potentials_from_elements_at_0_K_eV": {"Al": 0.0, "Y": -2.76}, "in_equilibrium_with": ["the phases into which the crystal would decompose, in its place", "solid SrAl₂Te₄ (structure by analogy)", "solid SrY₂Te₄ (structure by analogy)"]}, "unpaired_electrons": {"+1": 1, "0": 0, "-1": 1}, "capture_of_a_carrier": {"charge_before": -1, "captures": "hole", "zero_phonon_line_eV": 1.58, "relaxation_energy_eV": 0.29, "mean_phonon_energy_meV": 16, "huang_rhys_factor": 17.8, "classical_barrier_to_nonradiative_capture_eV": 1.44, "emission_peak_if_radiative_eV": 1.29, "emission_width_at_300_K_eV": 0.29}}, "structure": {"cell": {"a": 4.361, "b": 19.802, "c": 13.788}, "sites": [["Sr", "4a", 0, 0.1196, 0], ["Sr", "4a", 0, 0.1237, 0.3566], ["Y", "4a", 0, 0.2044, 0.6563], ["Al", "4a", 0, 0.4393, 0.255], ["Te", "4a", 0, 0.0429, 0.6451], ["Te", "4a", 0, 0.2945, 0.0046], ["Te", "4a", 0, 0.3124, 0.3172], ["Te", "4a", 0, 0.3554, 0.6767], ["Te", "4a", 0, 0.5014, 0.4177]], "relaxed_in": "r²SCAN+rVV10", "starting_structure": "a calculated one from the Alexandria database"}, "ground_state": {"method": "r²SCAN+rVV10", "program": "our DFT code", "energy_above_hull_meV_per_atom": 9, "magnetic_order": "none"}, "notes_on_the_results": {"notes": ["Aligned by the mean electrostatic potential, HSE06's valence-band top lies 0.25 eV below r²SCAN+rVV10's, and its conduction-band bottom 0.10 eV above r²SCAN+rVV10's, whose gap is 1.41 eV with the supercell's settings. These values leave out spin–orbit coupling, which narrows the ground state's gap by 0.24 eV. Unless it is said below, a deep level stays put while those edges move, so its depth changes by that edge's shift.", "At the level (+1/0) the hole is localised on a pair of Te that were 3.98 Å apart. Its energy is taken from the orbital that it empties, in the distorted cell with that orbital filled, since r²SCAN would spread it out, and moves with the valence-band top from r²SCAN to HSE06. In our tests holes that spread this far over their neighbours came out 0.2 to 0.3 eV too deep in a cell of the usual size.", "At a charge of 0, it has 5 Te at 2.68 to 2.90 Å, where Y had 6 Te at 3.00 to 3.20 Å (of which 1 Te is now 3.64 Å away), and lies 0.3 Å off the site. At a charge of −1, with one unpaired electron and 37% of the atoms' spin on one Al, it has 6 Te at 2.78 to 3.23 Å, where Y had 6 Te at 3.00 to 3.20 Å. At a charge of +1 the defect has the localised hole. It is shared by two Te, which close from 3.98 to 3.72 Å and hold 39% and 18% of its orbital.", "At a charge of +2 it or the atoms near it can rearrange, but the best such structure that was found misses being stable by 0.23 eV where it comes nearest: it has 5 Te at 2.60 to 2.83 Å, where Y had 6 Te at 3.00 to 3.20 Å (of which 1 Te is now 3.98 Å away), and lies 0.8 Å off the site, and 2 Te atoms have moved 0.8 Å towards the defect's site, and two Te have formed a bond of 2.85 Å.", "These energies put the crystal 9 meV per atom above its competing phases of other formulas, which is within the functional's error, so it is taken as level with them, which narrows the chemical potentials' range or fixes them.", "At a charge of −1 the defect can capture a hole from the valence-band top, which frees 1.58 eV. The atoms then move, by 7.0 amu^½ Å in mass-weighted distance, and give 0.29 eV to phonons, so the emission peaks at 1.29 eV. Of that relaxation, 0.11 eV is the correction for the cell's size, mostly for the ions' polarisation beyond it. The motion and its forces are only those within the cell. By the forces that set off that motion, the phonons' mean energy is 16 meV, and so the Huang–Rhys factor is 18. That makes the band 0.16 eV wide at half its height in the cold, and 0.29 eV at 300 K. The two states' parabolas cross 1.4 eV up, which is the classical barrier to capture without light. Any error in HSE06's gap passes into these energies. Stiff modes rule the phonons' mean energy, so the Huang–Rhys factor is a lower bound. In our tests in GaN, this method's emission peaks were 0.15 to 0.9 eV too low.", "At a charge of +1 the hole is no deeper than so loose a carrier can come out too deep, so it may not be localised at all. The level (+1/0) lies so near the valence-band top that the charge +1 may not be stable. An electron that might trap itself beside it wasn't sought. Only the nearest neighbours are listed, so longer bonds may be left out."]}, "run_times": {"this_property": ["Our DFT code, r²SCAN single point, 2 runs (18 atoms): 27 s (20 k-points) and 69 s (80 k-points) on 4 vCPUs (AMD EPYC).", "Our DFT code, r²SCAN single point with band energies (18 atoms, 20 k-points, bands at 54 k-points): 29 s on 16 vCPUs (AMD EPYC).", "Our DFT code, r²SCAN single point with band energies, 3 runs (18 atoms): from 31 s (20 k-points, bands at 10 k-points) to 64 s (60 k-points, bands at 4 k-points) on 4 vCPUs, summing to 2.1 min.", "Our DFT code, HSE06 single point (18 atoms, 24 k-points): 4.6 min on 32 vCPUs (Intel Xeon).", "Our DFT code, r²SCAN DFPT Γ-point phonons, permittivity and Born charges with their ground state (18 atoms, 24 k-points, 162-point k-mesh for the density and further k-points of its own for the field's response): 4.7 min on 16 vCPUs (Intel Xeon).", "pydefect, finite-size charge corrections, 31 runs: 2 to 5 s each on 4 vCPUs, summing to 89 s.", "Its runs, timed or not, include those on the perfect crystal, and any on an element, but not those behind its hull of competing phases."]}}